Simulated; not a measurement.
{"formula": "Na3Eu(CO3)3", "space_group": "Ama2", "property": "lattice thermal conductivity", "of": {"temperature_K": 600}, "method": {"name": "the phonons' Boltzmann equation by relaxation times, with three-phonon and isotope scattering but none by spins, and wave-like tunnelling between branches, on forces from r²SCAN", "program": "The DFT code and phono3py 4.13, with our own scripts for the force constants", "known_error": "In our tests near 300 K, some in PBEsol, crystals that were too anharmonic for this method or had imaginary modes came out at 0.3 to 4 times the measured value."}, "notes": ["The forces are those of the ferromagnetic state that was calculated, at 0 K. Heat that the spins carry is left out, and so is their scattering of phonons. That scattering would lower the lattice's part, above all where the spins are disordered. In our test at 300 K, MnF₂, MnO and MnTe, and NiO and Fe₂O₃ with a U, came out at 0.7 to 1.4 times their measured conductivities, but Cr₂O₃ at 3.4 times.", "An element's sites are numbered in the order in which the structure lists them.", "Wavevectors q are in the reciprocal axes of the conventional cell. After ≡ comes the shortest equivalent one.", "The remaining notes are on the crystal's structure and ground state.", "r²SCAN puts Eu's filled 4f levels too high, which narrows the gap of a compound of divalent Eu or closes it, and its volume can be 5% too small. It also binds trivalent Eu too weakly, by about 0.6 eV for each Eu atom beyond its usual error, in our test against measurement.", "Beside the open 4f shell of trivalent Ce, Eu or Yb, the gap in r²SCAN usually opens at the 4f levels, and was 4 to 8 times too narrow in our tests on five oxides.", "r²SCAN can choose the wrong magnetic order, or give one to a crystal that really has none."], "caution": "Some of these results are doubtful; see the notes after them.", "structure": {"cell": {"a": 9.941, "b": 11.006, "c": 7.144}, "sites": [["Na", "4a", 0, 0, 0], ["Na", "4b", 0.25, 0.0164, 0.3189], ["Na", "4b", 0.25, 0.2936, 0.4327], ["Eu", "4b", 0.25, 0.2266, 0.9293], ["C", "4b", 0.25, 0.0105, 0.703], ["C", "8c", 0.0011, 0.2976, 0.7582], ["O", "4b", 0.25, 0.0076, 0.8858], ["O", "4b", 0.25, 0.1146, 0.6231], ["O", "4b", 0.25, 0.4118, 0.1094], ["O", "8c", 0.0098, 0.1984, 0.8507], ["O", "8c", 0.1101, 0.3584, 0.7273], ["O", "8c", 0.1127, 0.1624, 0.2011]], "relaxed_in": "r²SCAN", "starting_structure": "a measured one from the Crystallography Open Database"}, "values": {"conductivity_W_per_m_K": null}, "ground_state": {"method": "r²SCAN", "program": "dft", "energy_above_hull_meV_per_atom": 0, "magnetic_order": "ferromagnetic", "kind_of_order_is_decided_in_this_method": false}, "notes_on_the_results": {"notes": ["The conductivity isn't settled, since the fitted force constants give imaginary phonons, among them one of 37i cm⁻¹ at the zone-boundary point q = (0, 0, 1) ≡ (0, 1, 0) (in the Brillouin zone of Ama2), with 70% of its kinetic energy on O (20% on O4 and 19% on O6), 13% on C (13% on C2) and 11% on Eu, so the crystal may be unstable at 0 K in this method, though the error from the fit or the k-points can be as large in a soft mode.", "With the imaginary modes simply left out, phono3py gives 0.83 W/(m K) at 600 K, as a mean over directions, with principal values from 0.70 to 0.96. That is by relaxation times and tunnelling, and without four-phonon scattering. It may be far off, and counts as no value. In our test in DFT, five real crystals with modes of up to 110i cm⁻¹ came out at 0.3 to 1.9 times their measured conductivities.", "A separate calculation of its harmonic spectrum, by frozen waves, found no imaginary mode at its own wavevectors.", "The remaining notes are on the crystal's structure and ground state.", "Its Eu has a moment of about 6 μB, which marks it as trivalent, or nearly so. The real trivalent ion has no moment in its ground state, since its orbital moment, which is left out here, cancels its spin. r²SCAN also puts its one empty majority-spin 4f level at or just above the Fermi level, which closes any real gap or makes it far too narrow.", "The magnetic order is undecided, since the lowest states are too close to rank with confidence.", "The gap depends on the order: in r²SCAN and on the same k-points, another state, with opposed spins and no net moment, has a gap that is 0.06 eV wider.", "A distortion to a lower symmetry shifts atoms by up to 0.04 Å, which is averaged out in the structure that is given."]}, "run_times": {"this_property": ["Drawing of randomly displaced supercells: 8 s on 4 vCPUs (Intel Xeon).", "r²SCAN single point, 38 runs (spin-polarised): from 3.7 min (192 atoms, 12 k-points) to 65 min (320 atoms, 12 k-points) on 16 vCPUs, summing to 10 h.", "r²SCAN single point, 2 runs (spin-polarised): 8.0 min (320 atoms, 2×2×2 k-mesh) and 9.3 min (256 atoms, 12 k-points) on 32 vCPUs (Intel Xeon).", "PBEsol+U single point, 3 runs (spin-polarised): from 31 s to 44 s (both of those: 64 atoms, 12 k-points) on 16 vCPUs (Intel Xeon), summing to 2.0 min.", "PBEsol+U search for the lowest filling of the orbitals (64 atoms, 9 k-points, spin-polarised, light settings): 7.2 min on 16 vCPUs (Intel Xeon).", "PBEsol+U relaxation, 2 runs (64 atoms, spin-polarised): 2.5 min (12 k-points, 8 steps) and 4.7 min (48 k-points, 2 steps) on 16 vCPUs (Intel Xeon).", "PBEsol+U single point with band energies, 2 runs (32 atoms, 96 k-points, spin-polarised): 56 s (bands at 71 k-points) and 84 s (bands at 20 k-points) on 16 vCPUs (Intel Xeon).", "PBEsol+U DFPT permittivity and Born charges with their ground state (32 atoms, 48 k-points, 4×4×4 k-mesh for the field's response in a reduced basis, spin-polarised): 5.5 min on 16 vCPUs (AMD EPYC).", "phono3py, harmonic phonons, after a fit of force constants to given forces (32 atoms, 150 q-points): 6.6 min on 16 vCPUs (Intel Xeon).", "phono3py, phonon Boltzmann transport by relaxation times with three-phonon scattering, after a fit of force constants to given forces (32 atoms, 150 q-points): 7.7 min on 16 vCPUs (Intel Xeon).", "Together these used 186 vCPU-hours."]}}